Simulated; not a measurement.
{"material": "A free film of polar orthorhombic (Pca2₁) ZrO2 with (001) faces, 6 layers of cations thick, in a 1×2 cell, at its crystal's own lattice, with 2 × (OH⁻ added on the polarisation's positive face and H⁺ added on its negative one) in the cell, doped with 1 × (1 Si for Zr) in the cell", "series": ["A free film of a compound in the phase polar orthorhombic (Pca2₁) with (001) faces, 6 layers of cations thick, in a 1×2 cell, at its crystal's own lattice, with 2 × (OH⁻ added on the polarisation's positive face and H⁺ added on its negative one) in the cell, doped with 1 × (1 Si for the host's cation) in the cell. What changes is the compound.", "A free film of ZrO2, 6 layers of cations thick, with 4 in each, at its crystal's own lattice, doped with 1 × (1 Si for Zr) in the cell. What changes is the phase and its face.", "A free film of polar orthorhombic (Pca2₁) ZrO2 with (001) faces, 6 layers of cations thick, in a 1×2 cell, at its crystal's own lattice, with 2 × (OH⁻ added on the polarisation's positive face and H⁺ added on its negative one) in the cell, doped with 1 × (a dopant's neutral group) in the cell. What changes is the dopant."], "method": "Plane-wave PAW DFT in VASP 6.6.1, with static nuclei and a 600 eV cutoff, on a neutral periodic film of Zr23SiO50H4 with 14 Å of vacuum and a dipole correction. It was cut from the crystal's r²SCAN+rVV10 structure (indexed on a cell of 5.273, 5.062 and 5.085 Å at 90.0°, 90.0° and 90.0°), with a face of 5.062 × 10.546 Å at 90.0°. Energies are on a 2×1 k-mesh that is shifted off Γ. Levels are on a 2×1 one with Γ, which can miss a band's edge, and so are HSE06's energies, as differences from r²SCAN+rVV10's. One-shot HSE06 is HSE06's energy and levels on r²SCAN+rVV10's orbitals, without self-consistency. There is no vibrational energy, substrate or electrode. The cell has 24 cation sites, 4 in each layer, so the dopants aren't dilute. At each depth the learned potential PET-MAD, with an electrostatic term of ours, searched their sites and surroundings, from the undoped film's r²SCAN+rVV10 structure. The dopants stay in the named layers of cations, or for an anion beside them, and anything that only balances their charge may lie about a layer further. The middle is only 2 layers under a face's, so it isn't the bulk. It is both central layers, which dopants may share, so the sign of the vacuum's step there can depend on which the search took. The faces' water and hydroxyls start as in the undoped film. Their protons may move, and their O may be replaced or taken, but they weren't otherwise searched again. A vacancy is the undoped film's site that ends empty, so one at an adsorbed water's or hydroxyl's place means that this has filled the vacancy in the lattice. r²SCAN+rVV10 relaxed the lowest few, with every atom free and steps from PET-MAD, and the other functionals' values are single points on the lowest that keeps the phase, or failing that the lowest. For the solution energy the undoped film takes up 1 cation of α-cristobalite and gives off 1 cation of monoclinic ZrO2. By our own mark, a doped film keeps its phase if the bonds of the half of its cations that lie furthest from the dopants are, as vectors, within 0.16 Å of the undoped film's on average.", "known_errors": ["r²SCAN+rVV10's segregation energies, against 4 estimated from annealed surfaces (Y in ZrO2 and Al2O3, Ca in MgO and Mg in Al2O3): 143% off on average (our mark is 50%), and 3 are too large in size; 4 of 4 have the right sign. This missed our marks. Their trends across dopants, and the solution energies, are unchecked.", "The crystals' ionisation energies in HSE06, one-shot or self-consistent, against 9 from photoemission on oxides and GaN: 7% off on average (our mark is 10%), and 3 are too large in size; the changes between them are 71% off (mark 50%), and 24 of 27 go the right way. This missed our marks.", "A search with twice the effort, from another seed, found a lower form, by over 0.05 eV a cell, in 3 of 35 of the dopants' depths that keep their phase. The largest gain was 1.05 eV a cell, or 70% of their mean solution energy.", "With hydrogen on the faces, the levels depend on which of several nearly tied arrangements is lowest. In 33 of our first 94 watered films with several forms, those within 0.1 eV of each other differed by over 0.5 eV in the vacuum's step, and by up to 1.9 eV, or 30% of an ionisation energy.", "In PBEsol, Quantum ESPRESSO's energies for each area differ from VASP's by 1.1% on average, in 82 of our bare films.", "On average over the 319 of our bare ZrO2 films that had both, one-shot HSE06 differs from self-consistent HSE06 by 0.2% in the energy for each area, +0.05 eV (+0.6%) in the ionisation energy and +0.12 eV (+2.4%) in the gap.", "A dopant's own empty level may be further off. One-shot gaps are wider than self-consistent ones by 10% in TiO2, 32% in CeO2, and within 5% of them in our other compounds that had both.", "A doped film often has several nearly tied forms, and which is lowest can change the vacuum's step by 1 eV, or as much as its whole size."], "thickness_at_the_crystal's_density_nm": 1.53, "the_polarisation's_positive_face": "bottom", "segregation_energy_eV_per_Si": {"about": "The film's energy with the dopants there, over that with them in its middle.", "in the top layer": {"r²SCAN+rVV10": -1.879, "r²SCAN": -1.84, "PBEsol": -1.902, "LDA": -2.06, "one-shot HSE06": -2.054, "methods_agree_on_the_sign": "yes"}, "in the bottom layer": {"r²SCAN+rVV10": -1.124, "r²SCAN": -1.037, "PBEsol": -1.028, "LDA": -1.141, "one-shot HSE06": -1.051, "methods_agree_on_the_sign": "yes"}}, "about_the_edges": "Against the vacuum beside each face. The film's own edges are its last filled and first empty levels, wherever in the film they lie.", "the_undoped_film's_own_edges_eV": {"r²SCAN+rVV10": {"top": {"ionisation_energy": 5.89, "electron_affinity": 1.75}, "bottom": {"ionisation_energy": 6.8, "electron_affinity": 2.66}, "gap": 4.14}, "one-shot HSE06": {"top": {"ionisation_energy": 6.64, "electron_affinity": 1.3}, "bottom": {"ionisation_energy": 7.55, "electron_affinity": 2.22}, "gap": 5.34}}, "about_the_sites": "Coordinations are Hoppe's effective ones, with their weighted bond lengths, and charges are Bader's.", "with_the_dopants": {"in the top layer": {"search": "PET-MAD relaxed 472 starts, of which 0 left the phase, and r²SCAN+rVV10 relaxed 3. Of PET-MAD's starts, 6 came from the forms that like dopants or hosts take. The others ended +0.14 and +0.14 eV from this one.", "r²SCAN+rVV10_change_in_the_bonds_far_from_them_A": 0.01, "that_change_in_each_layer_from_the_top_A": [0.47, 0.23, 0.06, 0.02, 0.01, 0.0], "solution_energy_eV_per_Si": {"r²SCAN+rVV10": -0.719, "r²SCAN": -0.637, "PBEsol": -0.771, "LDA": -0.93, "one-shot HSE06": -0.666, "methods_agree_on_the_sign": "yes"}, "change_from_the_undoped_film_in_the_top's_vacuum_over_the_bottom's_eV": {"r²SCAN+rVV10": 0.96, "r²SCAN": 0.96, "PBEsol": 0.94, "LDA": 0.96}, "the_film's_own_edges_eV": {"r²SCAN+rVV10": {"top": {"ionisation_energy": 6.82, "electron_affinity": 2.71}, "bottom": {"ionisation_energy": 6.77, "electron_affinity": 2.66}, "gap": 4.11}, "one-shot HSE06": {"top": {"ionisation_energy": 7.58, "electron_affinity": 2.27}, "bottom": {"ionisation_energy": 7.53, "electron_affinity": 2.22}, "gap": 5.31}}, "r²SCAN+rVV10_sites": [{"what": "Si", "depth_under_the_top_layer_A": -0.38, "coordination": 4.0, "bond_A": 1.638, "bader_charge_e": 3.21}]}, "in the middle": {"search": "PET-MAD relaxed 182 starts, of which 2 left the phase, and r²SCAN+rVV10 relaxed 2. Of PET-MAD's starts, 8 came from the forms that like dopants or hosts take. The others ended +0.17 (out of the phase) eV from this one.", "r²SCAN+rVV10_change_in_the_bonds_far_from_them_A": 0.07, "that_change_in_each_layer_from_the_top_A": [0.1, 0.15, 0.35, 0.24, 0.07, 0.05], "solution_energy_eV_per_Si": {"r²SCAN+rVV10": 1.159, "r²SCAN": 1.203, "PBEsol": 1.132, "LDA": 1.13, "one-shot HSE06": 1.388, "methods_agree_on_the_sign": "yes"}, "change_from_the_undoped_film_in_the_top's_vacuum_over_the_bottom's_eV": {"r²SCAN+rVV10": -0.95, "r²SCAN": -0.96, "PBEsol": -0.87, "LDA": -0.88}, "the_film's_own_edges_eV": {"r²SCAN+rVV10": {"top": {"ionisation_energy": 5.09, "electron_affinity": 1.8}, "bottom": {"ionisation_energy": 6.96, "electron_affinity": 3.67}, "gap": 3.29}, "one-shot HSE06": {"top": {"ionisation_energy": 5.84, "electron_affinity": 1.4}, "bottom": {"ionisation_energy": 7.71, "electron_affinity": 3.27}, "gap": 4.44}}, "r²SCAN+rVV10_sites": [{"what": "Si", "depth_under_the_top_layer_A": 4.93, "coordination": 4.0, "bond_A": 1.668, "bader_charge_e": 3.2}]}, "in the bottom layer": {"search": "PET-MAD relaxed 365 starts, of which 0 left the phase, and r²SCAN+rVV10 relaxed 3. Of PET-MAD's starts, 3 came from the forms that like dopants or hosts take. The others ended +0.02 and +0.02 eV from this one.", "r²SCAN+rVV10_change_in_the_bonds_far_from_them_A": 0.01, "that_change_in_each_layer_from_the_top_A": [0.0, 0.01, 0.01, 0.03, 0.12, 0.24], "solution_energy_eV_per_Si": {"r²SCAN+rVV10": 0.035, "r²SCAN": 0.167, "PBEsol": 0.104, "LDA": -0.011, "one-shot HSE06": 0.337, "methods_agree_on_the_sign": "too close to tell"}, "change_from_the_undoped_film_in_the_top's_vacuum_over_the_bottom's_eV": {"r²SCAN+rVV10": 0.04, "r²SCAN": 0.04, "PBEsol": 0.04, "LDA": 0.05}, "the_film's_own_edges_eV": {"r²SCAN+rVV10": {"top": {"ionisation_energy": 5.88, "electron_affinity": 1.69}, "bottom": {"ionisation_energy": 6.75, "electron_affinity": 2.56}, "gap": 4.19}, "one-shot HSE06": {"top": {"ionisation_energy": 6.64, "electron_affinity": 1.29}, "bottom": {"ionisation_energy": 7.51, "electron_affinity": 2.16}, "gap": 5.34}}, "r²SCAN+rVV10_sites": [{"what": "Si", "depth_under_the_top_layer_A": 12.12, "coordination": 4.0, "bond_A": 1.665, "bader_charge_e": 3.18}]}}, "r²SCAN+rVV10_structure_with_the_dopants_in_the_top_layer": {"cell_A": [[5.062, 0.0, 0.0], [0.0, 10.546, 0.0], [0.0, 0.0, 30.6]], "fractional_positions": {"H": "0.5105 0.1348 0.7708; 0.4706 0.8035 0.7432; 0.6986 0.4531 0.2427; 0.3187 0.1820 0.2292", "O": "0.8193 0.8760 0.7410; 0.4734 0.1209 0.7404; 0.3060 0.7563 0.7402; 0.5242 0.3979 0.7355; 0.9291 0.6855 0.6856; 0.9530 0.1781 0.6810; 0.1081 0.9245 0.6784; 0.0819 0.4257 0.6765; 0.4669 0.1226 0.6573; 0.4948 0.6024 0.6553; 0.5979 0.8835 0.6549; 0.5626 0.3608 0.6543; 0.9486 0.0593 0.5954; 0.9439 0.5635 0.5951; 0.0869 0.8101 0.5943; 0.0980 0.3096 0.5939; 0.4832 0.1259 0.5744; 0.5635 0.3776 0.5737; 0.4785 0.6294 0.5736; 0.5548 0.8754 0.5734; 0.0994 0.4332 0.5132; 0.9422 0.1809 0.5127; 0.0960 0.9310 0.5111; 0.9469 0.6807 0.5104; 0.4789 0.1116 0.4916; 0.5621 0.3633 0.4916; 0.4817 0.6145 0.4906; 0.5633 0.8631 0.4902; 0.0980 0.3087 0.4329; 0.9407 0.0575 0.4300; 0.9363 0.5567 0.4295; 0.1103 0.8052 0.4294; 0.5536 0.3785 0.4096; 0.4737 0.1255 0.4093; 0.4793 0.6280 0.4063; 0.5724 0.8768 0.4056; 0.9115 0.1966 0.3543; 0.1041 0.9336 0.3516; 0.0926 0.4392 0.3502; 0.9477 0.6852 0.3500; 0.4462 0.1231 0.3277; 0.5453 0.3650 0.3274; 0.5624 0.8718 0.3197; 0.4828 0.6177 0.3194; 0.8837 0.0542 0.2841; 0.0691 0.3044 0.2721; 0.1308 0.8189 0.2674; 0.9379 0.5688 0.2649; 0.5489 0.3940 0.2440; 0.4396 0.1211 0.2419", "Si": "0.0531 0.8050 0.7126", "Zr": "0.3149 0.2702 0.6972; 0.7406 0.0184 0.6963; 0.7322 0.5016 0.6947; 0.7392 0.7327 0.6177; 0.2931 0.9732 0.6163; 0.2863 0.4833 0.6139; 0.7600 0.2275 0.6138; 0.7521 0.5125 0.5327; 0.7533 0.0097 0.5326; 0.2905 0.2601 0.5325; 0.2865 0.7618 0.5318; 0.2819 0.4816 0.4512; 0.7499 0.2268 0.4503; 0.7606 0.7303 0.4489; 0.2872 0.9779 0.4488; 0.2732 0.2623 0.3703; 0.7334 0.5081 0.3675; 0.3121 0.7661 0.3654; 0.7503 0.0200 0.3645; 0.8181 0.7327 0.2914; 0.2457 0.9928 0.2874; 0.2469 0.4664 0.2866; 0.7152 0.2312 0.2848"}}, "run_times": ["a crystal's r²SCAN+rVV10 relaxation in VASP, with steps from PET-MAD, 2 runs (12 atoms): 274 to 1,361 s each on 16 vCPUs (AMD EPYC).", "a search of the faces with the learned potential PET-MAD, 4 runs (36 to 78 atoms): 276 to 700 s each on 16 vCPUs (AMD EPYC, Intel Xeon).", "a film's r²SCAN+rVV10 relaxation in VASP, with steps from PET-MAD, 11 runs (78 atoms): 808 to 2,361 s each on 16 vCPUs (AMD EPYC, Intel Xeon).", "a search of the dopants' sites with the learned potential PET-MAD, 10 runs (78 atoms): 172 to 628 s each on 32 vCPUs (AMD EPYC, Intel Xeon).", "a search of the dopants' sites with the learned potential PET-MAD, 9 runs (78 atoms): 26 to 134 s each on 8 vCPUs (AMD EPYC, Intel Xeon).", "a film's single points in VASP, in r²SCAN+rVV10, r²SCAN, PBEsol and the LDA, with Bader's charges by critic2, 4 runs (78 atoms): 1,645 to 3,666 s each on 16 vCPUs (AMD EPYC).", "a film's one-shot HSE06 single point in VASP, after one in r²SCAN+rVV10, 4 runs (78 atoms): 624 to 845 s each on 32 vCPUs (AMD EPYC).", "a crystal's single points in VASP, in r²SCAN+rVV10, r²SCAN, PBEsol and the LDA, with Bader's charges by critic2, 2 runs (12 to 24 atoms): 203 to 511 s each on 8 vCPUs (AMD EPYC).", "a crystal's one-shot HSE06 single point in VASP, after one in r²SCAN+rVV10 (24 atoms): 177 s on 16 vCPUs (AMD EPYC).", "a crystal's r²SCAN+rVV10 relaxation in VASP, with steps from PET-MAD (12 atoms): 447 s on 8 vCPUs (AMD EPYC).", "a crystal's one-shot HSE06 single point in VASP, after one in r²SCAN+rVV10, 2 runs (12 atoms): 104 to 197 s each on 8 vCPUs (AMD EPYC).", "a crystal's single points in VASP, in r²SCAN+rVV10, r²SCAN, PBEsol and the LDA, with Bader's charges by critic2 (12 atoms): 179 s on 16 vCPUs (AMD EPYC)."]}